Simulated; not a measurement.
{"formula": "Sr2PuO4", "space_group": "Pbam", "property": "altermagnetism and spin splitting", "method": {"name": "r²SCAN+U (U = 1 eV on Pu)", "program": "dft", "known_error": "Its classing of a given order agreed with a second analysis for all 137 antiferromagnets in our tests, so it is as sure as the calculated order and structure."}, "notes": ["The values leave out spin–orbit coupling.", "The remaining notes are on the crystal's structure and ground state.", "The moments on plutonium are the spins alone, without the orbital moment, which opposes the spin and is usually as large or larger. The real moments on plutonium, and their order, may be quite different, or they may vanish.", "r²SCAN+U can choose the wrong magnetic order, or give one to a crystal that really has none."], "structure": {"cell": {"a": 6.112, "b": 10.326, "c": 3.59}, "sites": [["Sr", "4g", 0.0635, 0.3205, 0], ["Pu", "2b", 0, 0, 0.5], ["O", "4g", 0.2247, 0.0449, 0], ["O", "4h", 0.1422, 0.807, 0.5]], "relaxed_in": "r²SCAN+U (U = 1 eV on Pu)", "starting_structure": "a calculated one from the Open Quantum Materials Database"}, "values": {"is_altermagnet": false, "largest_spin_moment_within_a_sphere_μB": 3.53, "best_other_order_less_best_altermagnet_meV_per_magnetic_atom": -4.7}, "ground_state": {"method": "r²SCAN+U", "program": "dft", "energy_above_hull_meV_per_atom": 0, "magnetic_order": "antiferromagnetic"}, "notes_on_the_results": {"notes": ["In the calculated order, spins are opposed in all of the Pu–Pu pairs at 3.59 Å. The real crystal's pattern can be another.", "It isn't an altermagnet, since a translation takes one spin's atoms to the other's, which makes the two spins' bands the same at every k-point. Of the orders that were searched, the best altermagnet lies 4.7 meV per Pu higher. That compares the best order of each sort on the structure and k-points of the search's rougher runs, and so leaves out what each gains by relaxing."]}}